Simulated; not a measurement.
{"material": "monolayer Bi₂Se₃ on Al(110)", "family": "contacts to monolayer semiconductors", "design": {"channel": "Bi2Se3", "contact": "Al", "face": "(110)"}, "system": "monolayer Bi₂Se₃ on Al(110)", "channel": "Bi₂Se₃", "contact": "Al", "contact_structure": "fcc", "contact_face": "(110)", "method": "One unstrained sheet on a slab of the contact, relaxed in r²SCAN+rVV10 by our DFT code, with 0.1 eV of Gaussian smearing, from a structure that the learned potential PET-MAD had chosen and relaxed. The Fermi level and the electrostatic potential are from r²SCAN+rVV10 single points in our DFT code. The work of separation is from r²SCAN+rVV10 single points on the whole and its two parts, in our DFT code. The free sheet's HSE06 band edges, from our DFT code, with spin–orbit shifts from HSE06 runs with and without the coupling in our DFT code, are placed by the electrostatic potential at the sheet's innermost atoms. The values are the cells' weighted mean. The check against measurements used spin–orbit shifts from r²SCAN+rVV10 in VASP, and wasn't repeated with the shifts that are used here.", "check_against_measurements": {"summary": "Against published spectra of 18 monolayers on clean conductors (such as those of Bruix et al.), hole barriers were 0.20 eV off (root mean square, and 0.64 at worst), and the change from one channel to another 0.13 eV off, while three monolayer transistors' electron barriers (Xing et al. and Liu et al.) were 0.16 to 0.63 eV under the calculated ones. The change from one contact to another is much less sure: in those spectra it was 0.23 eV off, no better than predicting no change (0.20), and in devices, mostly of thicker flakes that were calculated as one sheet, it was 0.34 eV off against 0.42, a gain that rests on one laboratory's series, with only 5 of 14 large calculated changes measured at half their size or more. One more measured contact gave no result, as its relaxation didn't settle. A later comparison, with one spectrum each of MoSSe, WSSe, PtTe₂, phosphorene, arsenene and PbI₂ (such as that of Sakano et al.), was worse: their hole barriers were 0.38 eV off (0.73 for phosphorene), and a change of channel 0.41 eV, against 0.73 for predicting none. Beyond those, only the dichalcogenides of Mo and W, PtSe₂, InSe and GaSe were compared. The other properties, the metallic compounds and most of the other contacts weren't.", "properties": {"electron barrier": {"bar": "missed, with an error of 0.23 eV in a change of contact in spectra, against 0.20 for predicting no change, though it met the bar in devices and, over all the spectra, for a change of channel", "least_change_taken_as_resolved": "0.45 eV"}, "hole barrier": {"bar": "missed, with an error of 0.23 eV in a change of contact in spectra, against 0.20 for predicting no change, though it met the bar in devices and, over all the spectra, for a change of channel", "least_change_taken_as_resolved": "0.45 eV"}}, "failed": {"a barrier's change between two contacts, against spectra": "an error in a change of 0.23 eV, against a bar of 0.40 and 0.20 for predicting no change, though it beat that against devices"}}, "limits": "This is an ideal, clean and static contact to an undoped sheet, unlike a metal that is evaporated straight onto one. The free sheet's edges are moved rigidly, which leaves out the contact's screening of the gap and the mixing of their states. Barriers read from transistors can be far lower. Only pure Fe, Co and Ni have spin, and no charge density wave is looked for, though a contact's free top layer can relax into one. The sheet can shift one thin slab's work function by up to about 0.3 eV.", "caution": "Some of these results are doubtful; see the notes after them.", "definitions": "The electron barrier is the sheet's conduction edge less the Fermi level, and the hole barrier the Fermi level less its valence edge. The spacing is between the two facing planes of atoms. The work of separation parts the two without letting either relax.", "free_sheet": {"structure": "quintuple layer", "lattice_A": [4.129, 4.129], "ionisation_energy_eV": 6.283, "electron_affinity_eV": 5.511}, "values": {"electron_barrier_eV": -0.832, "hole_barrier_eV": 1.604, "work_function_of_slab_underside_eV": 4.128, "vacuum_level_change_on_adding_sheet_eV": 0.646, "rigid_work_of_separation_J_per_m2": 1.625, "spacing_between_outer_planes_A": 2.193}, "cells": [{"contact_thickness": "6 planes", "contact_strains": [0.0353, 0.0144], "area_A2": 59.07, "weight": 0.5, "values": {"electron_barrier_eV": -1.095, "hole_barrier_eV": 1.867, "work_function_of_slab_underside_eV": 4.073, "vacuum_level_change_on_adding_sheet_eV": 0.454, "rigid_work_of_separation_J_per_m2": 0.802, "spacing_between_outer_planes_A": 2.357}, "largest_force_eV_per_A": 0.038, "structure_from_learned_potential": {"cell_A": [[4.129, 0.0, 0.0], [0.0, 14.305, 0.0], [0.0, 0.0, 30.28]], "symbols": ["Bi", "Bi", "Se", "Se", "Se", "Bi", "Bi", "Se", "Se", "Se", "Bi", "Bi", "Se", "Se", "Se", "Bi", "Bi", "Se", "Se", "Se", "Al", "Al", "Al", "Al", "Al", "Al", "Al", "Al", "Al", "Al", "Al", "Al", "Al", "Al", "Al", "Al", "Al", "Al", "Al", "Al", "Al", "Al", "Al", "Al", "Al", "Al", "Al", "Al", "Al", "Al"], "positions_A": [[3.212, 12.895, 21.702], [5.348, 14.064, 17.747], [3.266, 15.241, 19.661], [3.382, 12.891, 15.943], [5.271, 14.067, 23.242], [5.314, 16.467, 21.67], [7.372, 17.671, 17.873], [5.282, 18.858, 19.769], [5.252, 16.557, 16.17], [7.379, 17.659, 23.229], [3.219, 20.067, 21.724], [5.275, 21.277, 17.864], [3.255, 22.476, 19.707], [3.279, 20.056, 16.226], [5.28, 21.274, 23.279], [5.297, 23.642, 21.742], [7.362, 24.83, 17.814], [5.262, 26.021, 19.635], [5.211, 23.552, 16.146], [7.375, 24.833, 23.28], [-0.048, 0.02, 13.716], [0.051, 2.837, 13.763], [-0.006, 5.731, 13.775], [0.039, 8.632, 13.775], [-0.02, 11.467, 13.722], [2.006, 12.89, 12.516], [2.082, 1.439, 12.527], [2.075, 4.294, 12.562], [2.07, 7.175, 12.568], [2.093, 10.031, 12.538], [0.0, 11.444, 10.997], [0.0, 0.0, 10.997], [0.0, 2.861, 10.997], [0.0, 5.722, 10.997], [0.0, 8.583, 10.997], [2.065, 10.013, 9.74], [2.065, 12.874, 9.74], [2.065, 1.43, 9.74], [2.065, 4.292, 9.74], [2.065, 7.152, 9.74], [0.0, 8.583, 8.223], [0.0, 11.444, 8.223], [0.0, 0.0, 8.223], [0.0, 2.861, 8.223], [0.0, 5.722, 8.223], [2.065, 7.152, 7.0], [2.065, 10.013, 7.0], [2.065, 12.874, 7.0], [2.065, 1.43, 7.0], [2.065, 4.292, 7.0]]}, "structure_after_dft": {"cell_A": [[4.129, 0.0, 0.0], [0.0, 14.305, 0.0], [0.0, 0.0, 30.28]], "symbols": ["Bi", "Bi", "Se", "Se", "Se", "Bi", "Bi", "Se", "Se", "Se", "Bi", "Bi", "Se", "Se", "Se", "Bi", "Bi", "Se", "Se", "Se", "Al", "Al", "Al", "Al", "Al", "Al", "Al", "Al", "Al", "Al", "Al", "Al", "Al", "Al", "Al", "Al", "Al", "Al", "Al", "Al", "Al", "Al", "Al", "Al", "Al", "Al", "Al", "Al", "Al", "Al"], "positions_A": [[3.218, 12.894, 21.698], [5.344, 14.038, 17.749], [3.256, 15.249, 19.694], [3.393, 12.916, 15.909], [5.281, 14.079, 23.225], [5.317, 16.46, 21.65], [7.374, 17.656, 17.875], [5.284, 18.867, 19.737], [5.252, 16.536, 16.173], [7.366, 17.673, 23.211], [3.232, 20.06, 21.729], [5.262, 21.289, 17.866], [3.234, 22.499, 19.697], [3.257, 20.046, 16.234], [5.297, 21.252, 23.272], [5.287, 23.64, 21.74], [7.363, 24.831, 17.827], [5.262, 26.007, 19.676], [5.207, 23.565, 16.141], [7.353, 24.822, 23.272], [-0.045, 0.009, 13.719], [0.065, 2.839, 13.781], [-0.006, 5.708, 13.786], [0.045, 8.598, 13.781], [-0.019, 11.449, 13.719], [2.007, 12.875, 12.489], [2.085, 1.431, 12.507], [2.086, 4.284, 12.535], [2.069, 7.15, 12.542], [2.097, 10.011, 12.515], [0.0, 11.444, 11.008], [0.0, 0.0, 11.008], [0.0, 2.861, 11.008], [0.0, 5.722, 11.008], [0.0, 8.583, 11.008], [2.065, 10.013, 9.725], [2.065, 12.874, 9.725], [2.065, 1.43, 9.725], [2.065, 4.292, 9.725], [2.065, 7.152, 9.725], [0.0, 8.583, 8.238], [0.0, 11.444, 8.238], [0.0, 0.0, 8.238], [0.0, 2.861, 8.238], [0.0, 5.722, 8.238], [2.065, 7.152, 7.009], [2.065, 10.013, 7.009], [2.065, 12.874, 7.009], [2.065, 1.43, 7.009], [2.065, 4.292, 7.009]]}}, {"contact_thickness": "7 planes", "contact_strains": [0.0353, 0.0144], "area_A2": 59.07, "weight": 0.5, "values": {"electron_barrier_eV": -0.569, "hole_barrier_eV": 1.341, "work_function_of_slab_underside_eV": 4.183, "vacuum_level_change_on_adding_sheet_eV": 0.838, "rigid_work_of_separation_J_per_m2": 2.448, "spacing_between_outer_planes_A": 2.029}, "largest_force_eV_per_A": 0.037, "structure_from_learned_potential": {"cell_A": [[4.129, 0.0, 0.0], [0.0, 14.305, 0.0], [0.0, 0.0, 31.7]], "symbols": ["Bi", "Bi", "Se", "Se", "Se", "Bi", "Bi", "Se", "Se", "Se", "Bi", "Bi", "Se", "Se", "Se", "Bi", "Bi", "Se", "Se", "Se", "Al", "Al", "Al", "Al", "Al", "Al", "Al", "Al", "Al", "Al", "Al", "Al", "Al", "Al", "Al", "Al", "Al", "Al", "Al", "Al", "Al", "Al", "Al", "Al", "Al", "Al", "Al", "Al", "Al", "Al", "Al", "Al", "Al", "Al", "Al"], "positions_A": [[3.26, 0.031, 23.118], [5.321, 1.244, 19.266], [3.3, 2.444, 21.111], [3.322, 0.018, 17.634], [5.324, 1.238, 24.676], [5.348, 3.611, 23.153], [7.392, 4.798, 19.223], [5.299, 5.99, 21.044], [5.247, 3.52, 17.549], [7.424, 4.794, 24.7], [3.261, 7.163, 23.125], [5.384, 8.339, 19.159], [3.304, 9.514, 21.078], [3.419, 7.171, 17.347], [5.318, 8.335, 24.664], [5.357, 10.737, 23.088], [7.402, 11.934, 19.275], [5.319, 13.12, 21.172], [5.282, 10.828, 17.565], [7.419, 11.937, 24.641], [0.007, 0.006, 15.186], [0.044, 2.912, 15.19], [-0.017, 5.739, 15.14], [-0.045, 8.601, 15.133], [0.057, 11.412, 15.177], [2.083, 12.872, 13.947], [2.078, 1.449, 13.95], [2.088, 4.306, 13.913], [2.019, 7.162, 13.897], [2.081, 10.017, 13.904], [0.0, 11.444, 12.432], [0.0, 0.0, 12.432], [0.0, 2.861, 12.432], [0.0, 5.722, 12.432], [0.0, 8.583, 12.432], [2.065, 10.013, 11.081], [2.065, 12.874, 11.081], [2.065, 1.43, 11.081], [2.065, 4.292, 11.081], [2.065, 7.152, 11.081], [0.0, 8.583, 9.721], [0.0, 11.444, 9.721], [0.0, 0.0, 9.721], [0.0, 2.861, 9.721], [0.0, 5.722, 9.721], [2.065, 7.152, 8.253], [2.065, 10.013, 8.253], [2.065, 12.874, 8.253], [2.065, 1.43, 8.253], [2.065, 4.292, 8.253], [0.0, 5.722, 7.0], [0.0, 8.583, 7.0], [0.0, 11.444, 7.0], [0.0, 0.0, 7.0], [0.0, 2.861, 7.0]]}, "structure_after_dft": {"cell_A": [[4.129, 0.0, 0.0], [0.0, 14.305, 0.0], [0.0, 0.0, 31.7]], "symbols": ["Bi", "Bi", "Se", "Se", "Se", "Bi", "Bi", "Se", "Se", "Se", "Bi", "Bi", "Se", "Se", "Se", "Bi", "Bi", "Se", "Se", "Se", "Al", "Al", "Al", "Al", "Al", "Al", "Al", "Al", "Al", "Al", "Al", "Al", "Al", "Al", "Al", "Al", "Al", "Al", "Al", "Al", "Al", "Al", "Al", "Al", "Al", "Al", "Al", "Al", "Al", "Al", "Al", "Al", "Al", "Al", "Al"], "positions_A": [[3.037, -0.249, 23.043], [4.926, 1.15, 19.202], [3.071, 2.209, 21.095], [3.059, -0.277, 17.644], [5.066, 0.894, 24.604], [5.071, 3.347, 23.14], [6.704, 5.045, 19.284], [5.32, 5.901, 21.609], [4.561, 3.376, 17.437], [7.206, 4.48, 24.742], [3.126, 7.054, 23.423], [4.612, 7.281, 19.162], [3.005, 9.29, 21.219], [3.187, 7.121, 16.528], [5.306, 8.338, 24.92], [5.15, 10.49, 23.07], [7.168, 11.448, 19.314], [5.031, 12.835, 20.954], [4.957, 10.44, 17.358], [7.164, 11.78, 24.61], [-0.092, -0.061, 15.299], [-0.02, 2.678, 15.203], [0.054, 5.432, 15.109], [0.157, 8.836, 15.205], [0.093, 11.539, 15.247], [2.065, 12.88, 13.918], [2.03, 1.351, 13.925], [2.108, 4.189, 13.885], [2.059, 7.149, 13.863], [2.2, 10.082, 13.907], [0.0, 11.444, 12.456], [0.0, 0.0, 12.456], [0.0, 2.861, 12.456], [0.0, 5.722, 12.456], [0.0, 8.583, 12.456], [2.065, 10.013, 11.078], [2.065, 12.874, 11.078], [2.065, 1.43, 11.078], [2.065, 4.292, 11.078], [2.065, 7.152, 11.078], [0.0, 8.583, 9.716], [0.0, 11.444, 9.716], [0.0, 0.0, 9.716], [0.0, 2.861, 9.716], [0.0, 5.722, 9.716], [2.065, 7.152, 8.27], [2.065, 10.013, 8.27], [2.065, 12.874, 8.27], [2.065, 1.43, 8.27], [2.065, 4.292, 8.27], [0.0, 5.722, 7.01], [0.0, 8.583, 7.01], [0.0, 11.444, 7.01], [0.0, 0.0, 7.01], [0.0, 2.861, 7.01]]}}], "notes_on_the_results": {"notes": ["the two cells' works of separation differ by a factor of over 1.5, so they are bound in unlike ways, and their mean is neither one's", "in the second cell, the atoms of the sheet's lowest plane lie from 1.32 to 2.43 Å over the contact's top plane, and the barriers are means over places that differ by up to 0.40 eV", "in the slab's own method the sheet's conduction edge lies at −0.32 eV from the Fermi level, so with 0.1 eV of smearing electrons enter that band and hold the Fermi level there; the electron barrier uses HSE06's edge with its spin–orbit shift, which lies at −0.51 eV from that one", "a negative electron barrier means that there is none, and its size is overstated, by up to 0.51 eV, since in the slab's own method, which has no spin–orbit coupling, that band begins to fill so much later", "a bond in the sheet has changed by over 10%, so the barriers only say where the free sheet's edges would lie"]}, "run_times": ["starting structure from the learned potential PET-MAD, 2 runs (50 to 55 atoms): 29 to 36 s each on 16 vCPUs (AMD EPYC).", "r²SCAN+rVV10 relaxation in our DFT code, 3 runs (50 to 55 atoms): 75 to 786 s each on 16 vCPUs (AMD EPYC).", "r²SCAN+rVV10 single point in our DFT code, 2 runs (50 to 55 atoms): 74 to 133 s each on 16 vCPUs (AMD EPYC, Intel Xeon).", "r²SCAN+rVV10 single points on the whole and its two parts in our DFT code, 2 runs (50 to 55 atoms): 232 to 297 s each on 16 vCPUs (Intel Xeon).", "HSE06 run on the free sheet of Bi₂Se₃ for its spin–orbit shifts, without the coupling, started from r²SCAN, in our DFT code (5 atoms): 58 s on 16 vCPUs (Intel Xeon).", "HSE06 run on the free sheet of Bi₂Se₃ for its spin–orbit shifts, with the coupling, started from r²SCAN, in our DFT code (5 atoms): 725 s on 16 vCPUs (Intel Xeon)."]}